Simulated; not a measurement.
{"formula": "Gd3Si2O8Br", "space_group": "Ima2", "property": "magnetic ground state among collinear orders", "method": {"name": "r²SCAN", "program": "dft", "known_error": "On compounds whose moments are Gd's in our tests, it told rightly whether a magnet has a net moment or is an antiferromagnet in 74 of 88, and gave a net moment to 14 of the 68 antiferromagnets. Its competing phases and elements may have used any of our builds. Put on one zero, their energies agreed within 0.13 meV per atom in nine of ten, but about one magnetic run in fifty ended in another state."}, "notes": ["The moments are spins alone, and a site's is that within a sphere whose radius is about 0.4 of its atom's shortest bond.", "A label such as Gd1 counts that element's sites, in the structure's order.", "The gap in r²SCAN is typically 20 to 30% too narrow, by our tests."], "caution": "Some of these results are doubtful; see the notes after them.", "values": {"magnetic_order": "antiferromagnetic", "kind_of_order_is_decided_in_this_method": true, "net_moment_μB_per_formula_unit": 0.0, "site_moments_μB": {"Gd1": [6.88, -6.88], "Gd2": [6.85, -6.85]}, "list_of_orders": [{"order": "the ground state's order (spins opposed in all of the Gd2–Gd2 pairs at 3.61 Å, all of the Gd1–Gd1 pairs at 3.80 Å, all of the Gd2–Gd2 pairs at 3.80 Å, all of the Gd1–Gd2 pairs at 3.87 Å, none of the Gd2–Gd2 pairs at 5.85 Å, all at 5.89 Å and all of the Gd1–Gd1 pairs at 5.90 Å)", "energy_meV_per_magnetic_atom": -1.7}, {"order": "spins opposed in all of the Gd2–Gd2 pairs at 3.61 Å, all of the Gd1–Gd1 pairs at 3.80 Å, all of the Gd2–Gd2 pairs at 3.80 Å, none of the Gd1–Gd2 pairs at 3.87 Å, none of the Gd2–Gd2 pairs at 5.85 Å, all at 5.89 Å and all of the Gd1–Gd1 pairs at 5.90 Å", "energy_meV_per_magnetic_atom": -1.3}, {"order": "spins opposed in all of the Gd2–Gd2 pairs at 3.61 Å, all of the Gd1–Gd1 pairs at 3.80 Å, none of the Gd2–Gd2 pairs at 3.80 Å, half of the Gd1–Gd2 pairs at 3.87 Å, all of the Gd2–Gd2 pairs at 5.85 Å, none at 5.89 Å and all of the Gd1–Gd1 pairs at 5.90 Å", "energy_meV_per_magnetic_atom": -1.1}, {"order": "parallel spins", "energy_meV_per_magnetic_atom": 0}]}, "structure": {"cell": {"a": 18.159, "b": 6.268, "c": 6.973}, "sites": [["Gd", "4b", 0.25, 0.1299, 0], ["Gd", "8c", 0.0889, 0.6285, 0.2218], ["Si", "8c", 0.0994, 0.1217, 0.2317], ["O", "8c", 0.0318, 0.2107, 0.7204], ["O", "8c", 0.0949, 0.5493, 0.9045], ["O", "8c", 0.1146, 0.5279, 0.5422], ["O", "8c", 0.1747, 0.2273, 0.7419], ["Br", "4b", 0.25, 0.7516, 0.2626]], "relaxed_in": "r²SCAN", "starting_structure": "a calculated one from the Materials Project"}, "ground_state": {"method": "r²SCAN", "program": "dft", "energy_above_hull_meV_per_atom": 0}, "notes_on_the_results": {"notes": ["By their coarse meshes of k-points, the list's energies can be several meV off.", "Spins are opposed in all of the Gd2–Gd2 pairs at 3.61 Å and in all of the Gd1–Gd1 pairs at 3.80 Å. The spins form alternating (010) layers, 1.6 Å apart. The pairs that Br bridges at over 140° are Gd–Br–Gd at 5.85 Å (149°), all parallel; and Gd–Br–Gd at 5.90 Å (177°), all opposed.", "This is the lowest state found from 20 collinear starts. The list's distances and energies, per Gd, are from rougher runs with fewer k-points, on the structure relaxed from parallel spins. With the full k-points, and relaxed only where that promised a gain, this state lies 1.7 meV per Gd below parallel spins. Relaxing this order promised next to no gain, so its structure is the one to which the parallel start relaxed. The list leaves out further states, from −1.1 up."]}}